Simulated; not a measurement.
{"formula": "Ag3ZnF6", "space_group": "P2_1/c", "property": "effective masses", "method": {"name": "r²SCAN without spin–orbit coupling or phonons, as the bare bands' conductivity masses, averaged over each edge's carriers at 300 K", "program": "The DFT code and BoltzTraP2 26.3.1", "known_error": "We have no test on magnets or on bands as narrow as its electrons' and holes', whose masses depend strongly on the functional, and whose real carriers often hop as small polarons."}, "notes": ["A carrier's mass is the harmonic mean over directions.", "The distance to the next band is the least at one k-point, among the states within 0.1 eV of the edge.", "The moments are held in their order, which a real crystal may have lost at 300 K. Another order, even of nearly the same energy, can halve or double a heavy mass.", "Values are capped at 50 mₑ. A heavier mass is only rough, and the interpolation's noise can make it far too light.", "The remaining notes are on the crystal's structure and ground state.", "r²SCAN can choose the wrong magnetic order, or give one to a crystal that really has none."], "caution": "Some of these results are doubtful; see the notes after them.", "values": {"electron_mass_mₑ": 34, "electron_masses_by_direction_mₑ": {"along a": 13, "normal to the ab plane": "over 50", "along b": "over 50"}, "electron_density_of_states_mass_mₑ": 17, "effective_density_of_conduction_states_at_300_K_per_cm3": 1.7e+21, "distance_to_the_next_conduction_band_of_its_spin_eV": 0.0, "hole_mass_mₑ": 35, "hole_masses_by_direction_mₑ": {"along a": 20, "along b": 35, "normal to the ab plane": "over 50"}, "hole_density_of_states_mass_mₑ": 22, "effective_density_of_valence_states_at_300_K_per_cm3": 2.5e+21, "distance_to_the_next_valence_band_of_its_spin_eV": 0.0}, "structure": {"cell": {"a": 5.454, "b": 5.71, "c": 10.047, "beta": 119.99}, "sites": [["Ag", "2a", 0, 0, 0], ["Ag", "4e", 0.2711, 0.0609, 0.7555], ["Zn", "2d", 0.5, 0, 0.5], ["F", "4e", 0.1838, 0.035, 0.2884], ["F", "4e", 0.2596, 0.6974, 0.0635], ["F", "4e", 0.373, 0.203, 0.0629]], "relaxed_in": "r²SCAN", "starting_structure": "a calculated one from the Alexandria database"}, "ground_state": {"method": "r²SCAN", "program": "dft", "energy_above_hull_meV_per_atom": 15, "magnetic_order": "antiferromagnetic"}, "notes_on_the_results": {"notes": ["Electrons: 13.0 mₑ along a, 150 normal to the ab plane and 180 along b, with a harmonic mean of 33.8. Their density-of-states mass, with all bands and valleys, is 16.9 mₑ. At the edge's own wavevector, the next band of its spin lies 0.03 eV higher. Among the states within 0.1 eV of the edge, that vertical distance falls to zero.", "Holes: 19.9 mₑ along a, 34.8 along b and 140 normal to the ab plane, with a harmonic mean of 34.8. Their density-of-states mass, with all bands and valleys, is 21.6 mₑ. At the edge's own wavevector, the next band of its spin lies 0.04 eV lower. Among the states within 0.1 eV of the edge, that vertical distance falls to zero.", "The gap of these bands, 0.41 eV, is well under HSE06's, 1.65, so their edges may be other states than the real ones, or have other shapes.", "The magnetic cell is twice as large as the crystal's primitive cell. That folds the bands, so the next band can be the same one, brought from another wavevector.", "The remaining notes are on the crystal's structure and ground state.", "Without a U, the gap in r²SCAN of a compound with moments on an open d shell can be several times too narrow."]}, "run_times": {"this_property": ["r²SCAN single point with band energies, 7 runs (40 atoms, 80 k-points, spin-polarised): from 91 s (bands at 18 k-points) to 5.5 min (bands at 173 k-points) on 16 vCPUs (AMD EPYC), summing to 28 min.", "BoltzTraP2, band interpolation and Boltzmann transport (40 atoms, 38 bands, 199 irreducible k-points): 9 s on 4 vCPUs (AMD EPYC).", "Together these used 7.4 vCPU-hours."]}}